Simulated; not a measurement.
{"subject": "A step of wet etching: the Hf–O bond of Hf(OH)₃–OHf(OH)₃, attacked in water by F⁻, with 6 further water molecules", "context": "The cluster is a free molecule that stands for one site of HfO₂, with no lattice to hold it. A metal starts with at most four neighbours here, fewer than it has in many solids, and so may react far more easily than its film. Its levels include its uptake of water, which is taken to be fast, so they aren't like for like with a nonmetal's. It can take up only the case's own few waters, which it shares with any second metal, so it may still have too few. The etchant is met in ammonium fluoride and buffered HF. Clusters and etchants are crossed systematically, so this needn't be a workable etch, and one step's rate isn't a film's etch rate.", "cluster_smiles": "[OH][Hf]([OH])([OH])[O:2][Hf:1]([OH])([OH])[OH]", "etchant_smiles": "[F-:3]", "numbered_atoms": "1 is the centre, 2 leaves it, and 3 or an atom like it attacks. Protons on N, O, S and halogens are free to move, so the names are of the starting forms.", "total_charge": -1, "method": {"search": "A learned potential (OrbMol-v2), with a correction for the solvent that we fitted to DFT, searched at random for the complexes, intermediates and saddles, with protons passing directly or by way of the other molecules. It kept only paths on which the named etchant breaks the named bond, though a water may bind the centre too, and which leave the cluster's other bonds whole. So an attack by another of the molecules, on another bond or on a capping group may be faster. It also left out structures with a further bridge to a metal, which can be much lower. Most of that search ran on a quicker network that we taught to copy the potential, which then refined the lowest. A second search tried more of the waters on each metal, and other ways of sharing them and their protons, at the minima and saddles of the likelier paths, and a third did so again at those that then seemed to decide the barrier. DFT converged those that seemed clearly lower, and ωB97M-V chose among them. B3LYP-D4 binds each of a metal's ligands about 10 kJ/mol more weakly than ωB97M-V. That, and its liking for H₃O⁺, were then allowed for in choosing those forms, the paths and the side wells. All structures are closed shells, so no path by way of radicals, or of the solid's own electrons and holes, was searched.", "structures_and_vibrations": "B3LYP-D4 in PySCF, in a C-PCM continuum of water with SMD's radii (but at least 2 Å for metals), then converged the lowest candidates, followed each saddle downhill to both its ends by relaxations in short steps, and gave the vibrations, by differences of its forces. Its basis is def2-SVP on H to F, and def2-TZVP on heavier atoms without the main groups' f functions, with diffuse functions on N, chalcogens and halogens. Every structure, vibration and energy here is from DFT or beyond. ", "energies": "Final energies are single points by PySCF, in the def2-TZVPD basis with density fitting, in SMD's continuum of water at 25 °C, with SMD18's radii for Br and I and at least 2 Å for each metal. Elements past Kr have def2's scalar-relativistic core potentials, and there is no other relativity, no spin–orbit coupling and no counterpoise correction. The second continuum is C-PCM, with 1.2 times the van der Waals radii (1.32 Å for H, and at least 2.4 Å for metals) and no surface tensions. The values in a vacuum are on the same structures. There most ions with two or more negative charges don't bind their last electrons, which only the basis holds in. CCSD(T) is a composite estimate of its basis limit in a vacuum, with ωB97M-V's solvation energy added: Hartree–Fock in quadruple zeta, MP2's correlation extrapolated from triple and quadruple zeta (both by PySCF), and Psi4's DLPNO-CCSD(T) less its local MP2 in triple zeta, with its normal cut-offs, but for a tight one on pairs and looser ones on triples. The bases are jun-cc-pV(n+d)Z for H, B to F and Al to Cl, cc-pwCVnZ for the d block, and aug-cc-pwCVnZ less its highest diffuse shell for the heavier p block, with core potentials from Cu on. The d block's outer cores and the heavier p block's d shells are correlated, and other cores are frozen. On 14 small reactions of ours, the local approximation was 0.014 eV (0.6% of their mean size) from canonical CCSD(T) on average, and at most 0.04 eV (3%), and bound every complex a little too weakly.", "charges_and_bond_orders": "Charges, Wiberg's bond orders (both in intrinsic atomic orbitals) and frontier levels are ωB97M-V's in SMD. Atoms are numbered by their lines in that point's own structure, and angles are in degrees.", "free_energies": "A free energy adds to each method's energy the zero-point and thermal terms of a rigid rotor and harmonic oscillator, with Grimme's free-rotor entropy for soft modes, at 1 mol/L. Each state is the lowest arrangement that was found for it, with no symmetry number or entropy of conformers, so values are for one bond. Changes of conformer and of hydrogen bonds, the moves of protons away from an intermediate's centre or within the reactants' and products' complexes, and a metal's uptake of water are all taken to be fast.", "barriers_and_rates": "The barrier is the largest rise in free energy along the path, from the separate reactants, their complex, or any intermediate that is reached before that rise's top. B3LYP-D4, with estimated thermal terms, judges which minima off the path are so reached. But where such a minimum seemed deep enough to raise the barrier, and its way in lay within about 30 kJ/mol of that top, ωB97M-V at 25 °C settles it for all methods. Every method's barrier is along the path that is lowest by ωB97M-V, which needn't be its own lowest. Rates are Eyring's, with no tunnelling or recrossing. The continuum is that of pure water at 25 °C at every temperature, which is a rough stand-in for a hot or concentrated bath, and its own entropy is counted in the energy. Bringing molecules together costs a gas's entropy here, so a barrier from the separate reactants probably grows too fast with temperature, by roughly 15 kJ/mol in 100 K, and these rates give no reliable activation energy."}, "known_errors": "These calculations missed their check against measurements, in every method. On 31 measured rates of molecules in water, ωB97M-V's barriers are 13 kJ/mol (17%) off on average, which is over a hundredfold in rate. It orders 49 of 53 clearly different pairs of molecules' rates rightly, but its differences are about as far off as the measured ones are large. Against 19 etch rates of Si, Ge and their compounds, each taken as one site's barrier, it's 27 kJ/mol (30%) off, and orders only 16 of 21 clear pairs rightly, so it doesn't predict selectivities. Its 22 activation energies are 30 kJ/mol (51%) too low on average. No molecule tested an oxidation, fluoride's attack on Si, or any bond of Si or Ge but Si–O, and nothing tested HfO₂, ZrO₂, a low-k film or any III–V compound but AlN. For metals, ωB97M-V's barriers are 15 kJ/mol (29%) too low on average for eight exchanges on dissolved Al and Ga. Against nine etch rates of metals' oxides they are 44 (54%) too low, and order only 8 of 14 clear pairs rightly. In our own tests, three new searches in place of the one, with an earlier and less thorough way of following them up, moved 102 barriers by 4 kJ/mol (6%) on average, 13 of them by over 10, and by at most 26. Converging and vibrating the structures again in a triple-zeta basis on every atom moved 21 smaller cases' barriers by 1.2 kJ/mol (1.4%) on average, and by at most 4. The forces leave out the grid's response. Adding it, on a finer grid, moved 34 structures' free energies by 0.3 kJ/mol on average (0.4% of a typical barrier), and by at most 3.", "separate_reactants": {"about": "The zero of every level is the cluster alone at 1 mol/L, and the etchant together with its waters at 1 mol/L, each in the continuum. Its metal has taken up no more water there, so the other levels include any that it then binds. The etchant's waters are arranged as in a further search, for forms with fewer hydrogen bonds, whose softer vibrations lower the free energy. ", "cluster": {"centre": "Hf6", "centre's_charge": 1.86, "centre's_neighbours": [{"atoms": "Hf6–O5", "group": "O(Hf), which leaves", "length_ang": 1.968, "bond_order": 0.92, "charge": -0.86, "hydrogen_bonds_accepted": 0}, {"atoms": "Hf6–O7", "group": "OH", "length_ang": 1.984, "bond_order": 0.88, "charge": -0.87, "hydrogen_bonds_accepted": 0, "angle_from_the_leaving_atom": 113}, {"atoms": "Hf6–O8", "group": "OH", "length_ang": 2.009, "bond_order": 0.8, "charge": -0.87, "hydrogen_bonds_accepted": 1, "angle_from_the_leaving_atom": 103}, {"atoms": "Hf6–O9", "group": "OH", "length_ang": 1.998, "bond_order": 0.85, "charge": -0.88, "hydrogen_bonds_accepted": 0, "angle_from_the_leaving_atom": 109}], "highest_filled_eV": -10.87, "lowest_empty_eV": 0.514}, "etchant_with_its_waters": {"molecules": "F⁻ + 6 H₂O", "highest_filled_eV": -11.14, "imaginary_modes_counted_as_real_per_cm": ["4i"]}}, "mechanism": "binding first: the metal takes a new group, beside its waters or in place of one, and the bond breaks afterwards", "lowest_path_found": [{"point": "the reactants' complex", "molecules": "Hf₂H₁₄O₁₁ + F⁻ + 2 H₂O", "free_energy_at_25_C_kJ_per_mol": {"ωB97M-V": -106.1, "PBE0-D3(BJ)": -78.2, "r²SCAN-D4": -102.3, "LC-ωPBE-D3(BJ)": -100.8, "ωB97M-V in C-PCM": -165.4}, "energy_without_thermal_terms_by_ωB97M-V_kJ_per_mol": -208.6, "centre": "Hf6", "centre's_charge": 1.7, "centre's_neighbours": [{"atoms": "Hf6–O5", "group": "OH(Hf), which leaves", "length_ang": 2.144, "bond_order": 0.49, "charge": -0.82, "hydrogen_bonds_accepted": 0}, {"atoms": "Hf6–O7", "group": "OH", "length_ang": 2.024, "bond_order": 0.82, "charge": -0.89, "hydrogen_bonds_accepted": 0, "angle_from_the_leaving_atom": 86}, {"atoms": "Hf6–O8", "group": "OH", "length_ang": 1.992, "bond_order": 0.91, "charge": -0.84, "hydrogen_bonds_accepted": 0, "angle_from_the_leaving_atom": 167}, {"atoms": "Hf6–O9", "group": "OH₂", "length_ang": 2.306, "bond_order": 0.32, "charge": -0.73, "hydrogen_bonds_accepted": 0, "angle_from_the_leaving_atom": 83}, {"atoms": "Hf6–O11", "group": "OH₂", "length_ang": 2.264, "bond_order": 0.36, "charge": -0.73, "hydrogen_bonds_accepted": 0, "angle_from_the_leaving_atom": 80}, {"atoms": "Hf6–O12", "group": "OH", "length_ang": 2.045, "bond_order": 0.73, "charge": -0.87, "hydrogen_bonds_accepted": 1, "angle_from_the_leaving_atom": 92}], "imaginary_modes_counted_as_real_per_cm": ["51i"]}, {"point": "saddle 1", "what": "Between the two ends of its descents, Hf6–F10 forms.", "unstable_mode_per_cm": "88i", "that_mode_mostly_changes": ["Hf6–F10"], "free_energy_at_25_C_kJ_per_mol": {"ωB97M-V": -76.0, "PBE0-D3(BJ)": -46.7, "r²SCAN-D4": -73.1, "LC-ωPBE-D3(BJ)": -68.0, "ωB97M-V in C-PCM": -139.5}, "energy_without_thermal_terms_by_ωB97M-V_kJ_per_mol": -175.9, "centre": "Hf6", "centre's_charge": 1.7, "centre's_neighbours": [{"atoms": "Hf6–O5", "group": "OH(Hf), which leaves", "length_ang": 2.213, "bond_order": 0.42, "charge": -0.82, "hydrogen_bonds_accepted": 0}, {"atoms": "Hf6–O7", "group": "OH", "length_ang": 2.047, "bond_order": 0.75, "charge": -0.91, "hydrogen_bonds_accepted": 0, "angle_from_the_leaving_atom": 90}, {"atoms": "Hf6–O8", "group": "OH", "length_ang": 2.042, "bond_order": 0.79, "charge": -0.89, "hydrogen_bonds_accepted": 0, "angle_from_the_leaving_atom": 163}, {"atoms": "Hf6–O9", "group": "OH₂", "length_ang": 2.352, "bond_order": 0.29, "charge": -0.74, "hydrogen_bonds_accepted": 0, "angle_from_the_leaving_atom": 117}, {"atoms": "Hf6–F10", "group": "F", "length_ang": 2.818, "bond_order": 0.11, "charge": -0.7, "hydrogen_bonds_accepted": 3, "angle_from_the_leaving_atom": 62}, {"atoms": "Hf6–O11", "group": "OH", "length_ang": 2.082, "bond_order": 0.67, "charge": -0.82, "hydrogen_bonds_accepted": 1, "angle_from_the_leaving_atom": 78}, {"atoms": "Hf6–O12", "group": "OH", "length_ang": 2.103, "bond_order": 0.59, "charge": -0.87, "hydrogen_bonds_accepted": 1, "angle_from_the_leaving_atom": 81}]}, {"point": "intermediate 1", "what": "an intermediate with the bond whole, and a new group other than water on the metal", "molecules": "Hf₂H₁₂O₁₀F⁻ + 3 H₂O", "free_energy_at_25_C_kJ_per_mol": {"ωB97M-V": -133.2, "PBE0-D3(BJ)": -106.1, "r²SCAN-D4": -126.9, "LC-ωPBE-D3(BJ)": -127.6, "ωB97M-V in C-PCM": -199.0}, "energy_without_thermal_terms_by_ωB97M-V_kJ_per_mol": -234.0, "centre": "Hf6", "centre's_charge": 1.74, "centre's_neighbours": [{"atoms": "Hf6–O5", "group": "OH(Hf), which leaves", "length_ang": 2.188, "bond_order": 0.46, "charge": -0.83, "hydrogen_bonds_accepted": 0}, {"atoms": "Hf6–O7", "group": "OH", "length_ang": 2.136, "bond_order": 0.52, "charge": -0.85, "hydrogen_bonds_accepted": 2, "angle_from_the_leaving_atom": 86}, {"atoms": "Hf6–O8", "group": "OH", "length_ang": 2.039, "bond_order": 0.78, "charge": -0.9, "hydrogen_bonds_accepted": 0, "angle_from_the_leaving_atom": 164}, {"atoms": "Hf6–O9", "group": "OH", "length_ang": 2.026, "bond_order": 0.82, "charge": -0.88, "hydrogen_bonds_accepted": 0, "angle_from_the_leaving_atom": 98}, {"atoms": "Hf6–F10", "group": "F", "length_ang": 2.028, "bond_order": 0.62, "charge": -0.61, "hydrogen_bonds_accepted": 0, "angle_from_the_leaving_atom": 86}, {"atoms": "Hf6–O11", "group": "OH₂", "length_ang": 2.237, "bond_order": 0.39, "charge": -0.74, "hydrogen_bonds_accepted": 0, "angle_from_the_leaving_atom": 80}]}, {"point": "saddle 2", "what": "Between the two ends of its descents, Hf6–O5 breaks.", "unstable_mode_per_cm": "72i", "that_mode_mostly_changes": ["O5–Hf6"], "free_energy_at_25_C_kJ_per_mol": {"ωB97M-V": -85.7, "PBE0-D3(BJ)": -55.3, "r²SCAN-D4": -83.9, "LC-ωPBE-D3(BJ)": -77.5, "ωB97M-V in C-PCM": -151.9}, "energy_without_thermal_terms_by_ωB97M-V_kJ_per_mol": -192.4, "centre": "Hf6", "centre's_charge": 1.75, "centre's_neighbours": [{"atoms": "Hf6–O5", "group": "OH(Hf), which leaves", "length_ang": 2.979, "bond_order": 0.1, "charge": -0.84, "hydrogen_bonds_accepted": 1}, {"atoms": "Hf6–O7", "group": "OH", "length_ang": 2.106, "bond_order": 0.6, "charge": -0.87, "hydrogen_bonds_accepted": 1, "angle_from_the_leaving_atom": 76}, {"atoms": "Hf6–O8", "group": "OH₂", "length_ang": 2.349, "bond_order": 0.3, "charge": -0.75, "hydrogen_bonds_accepted": 0, "angle_from_the_leaving_atom": 56}, {"atoms": "Hf6–O9", "group": "OH", "length_ang": 2.09, "bond_order": 0.65, "charge": -0.88, "hydrogen_bonds_accepted": 1, "angle_from_the_leaving_atom": 79}, {"atoms": "Hf6–F10", "group": "F", "length_ang": 2.037, "bond_order": 0.61, "charge": -0.62, "hydrogen_bonds_accepted": 0, "angle_from_the_leaving_atom": 131}, {"atoms": "Hf6–O11", "group": "OH", "length_ang": 2.135, "bond_order": 0.54, "charge": -0.84, "hydrogen_bonds_accepted": 2, "angle_from_the_leaving_atom": 68}, {"atoms": "Hf6–O14", "group": "OH", "length_ang": 2.052, "bond_order": 0.78, "charge": -0.9, "hydrogen_bonds_accepted": 0, "angle_from_the_leaving_atom": 148}]}, {"point": "the products' complex", "molecules": "HfH₈O₆ + HfH₆O₅F⁻ + 2 H₂O", "free_energy_at_25_C_kJ_per_mol": {"ωB97M-V": -121.2, "PBE0-D3(BJ)": -95.2, "r²SCAN-D4": -118.6, "LC-ωPBE-D3(BJ)": -116.7, "ωB97M-V in C-PCM": -194.1}, "energy_without_thermal_terms_by_ωB97M-V_kJ_per_mol": -211.7, "centre": "Hf6", "centre's_charge": 1.71, "centre's_neighbours": [{"atoms": "Hf6–O5", "group": "OH(Hf), which leaves", "length_ang": 4.171, "bond_order": 0, "charge": -0.87, "hydrogen_bonds_accepted": 1}, {"atoms": "Hf6–O7", "group": "OH", "length_ang": 2.114, "bond_order": 0.58, "charge": -0.87, "hydrogen_bonds_accepted": 1}, {"atoms": "Hf6–O8", "group": "OH", "length_ang": 2.06, "bond_order": 0.74, "charge": -0.92, "hydrogen_bonds_accepted": 0}, {"atoms": "Hf6–O9", "group": "OH₂", "length_ang": 2.248, "bond_order": 0.38, "charge": -0.75, "hydrogen_bonds_accepted": 0}, {"atoms": "Hf6–F10", "group": "F", "length_ang": 2.033, "bond_order": 0.6, "charge": -0.62, "hydrogen_bonds_accepted": 0}, {"atoms": "Hf6–O11", "group": "OH", "length_ang": 2.126, "bond_order": 0.57, "charge": -0.87, "hydrogen_bonds_accepted": 1}, {"atoms": "Hf6–O14", "group": "OH", "length_ang": 2.046, "bond_order": 0.76, "charge": -0.91, "hydrogen_bonds_accepted": 0}]}], "barrier": {"at_25_C_kJ_per_mol": {"ωB97M-V": 47.5, "PBE0-D3(BJ)": 50.7, "r²SCAN-D4": 43.0, "LC-ωPBE-D3(BJ)": 50.2, "ωB97M-V in C-PCM": 47.1}, "range_over_the_methods_kJ_per_mol": 7.7, "that_range_as_percent_of_ωB97M-V's_barrier": 16, "by_ωB97M-V_it_runs": "from intermediate 1 to saddle 2", "its_parts_by_ωB97M-V_kJ_per_mol": {"energy_in_a_vacuum": 13.6, "the_continuum": 28.0, "zero_point_energy": 1.0, "thermal_enthalpy": -4.0, "minus_T_times_entropy": 8.8}, "the_same_rise_by_the_structures'_B3LYP-D4_kJ_per_mol": 58.5}, "rates": [{"celsius": 25, "barrier_by_ωB97M-V_kJ_per_mol": 47.5, "log10_of_the_rate_per_second_with_1_mol_per_L_of_etchant": {"ωB97M-V": 4.5, "PBE0-D3(BJ)": 3.9, "r²SCAN-D4": 5.3, "LC-ωPBE-D3(BJ)": 4.0, "ωB97M-V in C-PCM": 4.5}}, {"celsius": 80, "barrier_by_ωB97M-V_kJ_per_mol": 48.8, "log10_of_the_rate_per_second_with_1_mol_per_L_of_etchant": {"ωB97M-V": 5.6, "PBE0-D3(BJ)": 5.2, "r²SCAN-D4": 6.3, "LC-ωPBE-D3(BJ)": 5.2, "ωB97M-V in C-PCM": 5.7}}], "another_path": {"mechanism": "binding first: the metal takes a new group, beside its waters or in place of one, and the bond breaks afterwards", "points": ["the reactants' complex", "saddle 1", "intermediate 1", {"point": "saddle 3", "what": "Between the two ends of its descents, H32 moves from O15 to O5 and H33 moves from O16 to O15.", "unstable_mode_per_cm": "568i", "that_mode_mostly_changes": ["O5–H32", "O15–H32"], "free_energy_at_25_C_kJ_per_mol": {"ωB97M-V": -75.8, "PBE0-D3(BJ)": -57.3, "r²SCAN-D4": -84.3, "LC-ωPBE-D3(BJ)": -71.6, "ωB97M-V in C-PCM": -134.9}, "energy_without_thermal_terms_by_ωB97M-V_kJ_per_mol": -174.9, "centre": "Hf6", "centre's_charge": 1.72, "centre's_neighbours": [{"atoms": "Hf6–O5", "group": "OH(Hf), which leaves", "length_ang": 2.339, "bond_order": 0.31, "charge": -0.76, "hydrogen_bonds_accepted": 1}, {"atoms": "Hf6–O7", "group": "OH", "length_ang": 2.119, "bond_order": 0.57, "charge": -0.87, "hydrogen_bonds_accepted": 1, "angle_from_the_leaving_atom": 84}, {"atoms": "Hf6–O8", "group": "OH", "length_ang": 2.095, "bond_order": 0.63, "charge": -0.88, "hydrogen_bonds_accepted": 1, "angle_from_the_leaving_atom": 93}, {"atoms": "Hf6–O9", "group": "OH", "length_ang": 2.057, "bond_order": 0.74, "charge": -0.92, "hydrogen_bonds_accepted": 0, "angle_from_the_leaving_atom": 83}, {"atoms": "Hf6–F10", "group": "F", "length_ang": 2.061, "bond_order": 0.55, "charge": -0.61, "hydrogen_bonds_accepted": 1, "angle_from_the_leaving_atom": 83}, {"atoms": "Hf6–O11", "group": "OH", "length_ang": 2.031, "bond_order": 0.81, "charge": -0.89, "hydrogen_bonds_accepted": 0, "angle_from_the_leaving_atom": 173}], "other_changing_bonds": [{"atoms": "O5–H32", "length_ang": 1.274, "bond_order": 0.36}, {"atoms": "O15–H32", "length_ang": 1.162, "bond_order": 0.47}, {"atoms": "O15–H33", "length_ang": 1.029, "bond_order": 0.65}, {"atoms": "O16–H33", "length_ang": 1.543, "bond_order": 0.18}]}, {"point": "intermediate 2", "what": "an intermediate with the bond whole, and a new group other than water on the metal", "molecules": "Hf₂H₁₂O₁₀F⁻ + 3 H₂O", "free_energy_at_25_C_kJ_per_mol": {"ωB97M-V": -81.6, "PBE0-D3(BJ)": -59.9, "r²SCAN-D4": -84.0, "LC-ωPBE-D3(BJ)": -73.0, "ωB97M-V in C-PCM": -143.1}, "energy_without_thermal_terms_by_ωB97M-V_kJ_per_mol": -184.4, "centre": "Hf6", "centre's_charge": 1.73, "centre's_neighbours": [{"atoms": "Hf6–O5", "group": "OH₂(Hf), which leaves", "length_ang": 2.511, "bond_order": 0.21, "charge": -0.69, "hydrogen_bonds_accepted": 0}, {"atoms": "Hf6–O7", "group": "OH", "length_ang": 2.109, "bond_order": 0.6, "charge": -0.87, "hydrogen_bonds_accepted": 1, "angle_from_the_leaving_atom": 83}, {"atoms": "Hf6–O8", "group": "OH", "length_ang": 2.092, "bond_order": 0.63, "charge": -0.88, "hydrogen_bonds_accepted": 1, "angle_from_the_leaving_atom": 86}, {"atoms": "Hf6–O9", "group": "OH", "length_ang": 2.037, "bond_order": 0.78, "charge": -0.9, "hydrogen_bonds_accepted": 0, "angle_from_the_leaving_atom": 81}, {"atoms": "Hf6–F10", "group": "F", "length_ang": 2.054, "bond_order": 0.55, "charge": -0.6, "hydrogen_bonds_accepted": 1, "angle_from_the_leaving_atom": 78}, {"atoms": "Hf6–O11", "group": "OH", "length_ang": 2.011, "bond_order": 0.84, "charge": -0.87, "hydrogen_bonds_accepted": 0, "angle_from_the_leaving_atom": 174}], "imaginary_modes_counted_as_real_per_cm": ["15i"]}, {"point": "saddle 4", "what": "Between the two ends of its descents, Hf6–O5 breaks.", "unstable_mode_per_cm": "55i", "that_mode_mostly_changes": ["O5–Hf6"], "free_energy_at_25_C_kJ_per_mol": {"ωB97M-V": -70.2, "PBE0-D3(BJ)": -49.0, "r²SCAN-D4": -71.2, "LC-ωPBE-D3(BJ)": -61.4, "ωB97M-V in C-PCM": -131.7}, "energy_without_thermal_terms_by_ωB97M-V_kJ_per_mol": -179.4, "centre": "Hf6", "centre's_charge": 1.78, "centre's_neighbours": [{"atoms": "Hf6–O5", "group": "OH₂(Hf), which leaves", "length_ang": 2.843, "bond_order": 0.1, "charge": -0.7, "hydrogen_bonds_accepted": 0}, {"atoms": "Hf6–O7", "group": "OH", "length_ang": 2.08, "bond_order": 0.64, "charge": -0.87, "hydrogen_bonds_accepted": 1, "angle_from_the_leaving_atom": 81}, {"atoms": "Hf6–O8", "group": "OH", "length_ang": 2.063, "bond_order": 0.69, "charge": -0.87, "hydrogen_bonds_accepted": 1, "angle_from_the_leaving_atom": 82}, {"atoms": "Hf6–O9", "group": "OH", "length_ang": 1.996, "bond_order": 0.88, "charge": -0.86, "hydrogen_bonds_accepted": 0, "angle_from_the_leaving_atom": 170}, {"atoms": "Hf6–F10", "group": "F", "length_ang": 2.048, "bond_order": 0.57, "charge": -0.6, "hydrogen_bonds_accepted": 1, "angle_from_the_leaving_atom": 85}, {"atoms": "Hf6–O11", "group": "OH", "length_ang": 2.076, "bond_order": 0.66, "charge": -0.91, "hydrogen_bonds_accepted": 1, "angle_from_the_leaving_atom": 62}]}, "the products' complex"], "barrier_at_25_C_kJ_per_mol": {"ωB97M-V": 63.0, "PBE0-D3(BJ)": 57.0, "r²SCAN-D4": 55.6, "LC-ωPBE-D3(BJ)": 66.2, "ωB97M-V in C-PCM": 67.3}}, "other_minima": [{"point": "intermediate 3", "what": "an intermediate with the bond whole, and a new group other than water on the metal", "molecules": "Hf₂H₁₂O₁₀F⁻ + 3 H₂O", "free_energy_at_25_C_kJ_per_mol": {"ωB97M-V": -122.1, "PBE0-D3(BJ)": -96.8, "r²SCAN-D4": -121.0, "LC-ωPBE-D3(BJ)": -115.1, "ωB97M-V in C-PCM": -188.3}, "energy_without_thermal_terms_by_ωB97M-V_kJ_per_mol": -231.2, "centre": "Hf6", "centre's_charge": 1.7, "centre's_neighbours": [{"atoms": "Hf6–O5", "group": "O(Hf), which leaves", "length_ang": 2.025, "bond_order": 0.76, "charge": -0.89, "hydrogen_bonds_accepted": 1}, {"atoms": "Hf6–O7", "group": "OH₂", "length_ang": 2.303, "bond_order": 0.33, "charge": -0.72, "hydrogen_bonds_accepted": 0, "angle_from_the_leaving_atom": 97}, {"atoms": "Hf6–O8", "group": "OH", "length_ang": 2.057, "bond_order": 0.74, "charge": -0.91, "hydrogen_bonds_accepted": 0, "angle_from_the_leaving_atom": 97}, {"atoms": "Hf6–O9", "group": "OH", "length_ang": 2.147, "bond_order": 0.52, "charge": -0.86, "hydrogen_bonds_accepted": 2, "angle_from_the_leaving_atom": 84}, {"atoms": "Hf6–F10", "group": "F", "length_ang": 2.061, "bond_order": 0.56, "charge": -0.65, "hydrogen_bonds_accepted": 0, "angle_from_the_leaving_atom": 169}, {"atoms": "Hf6–O11", "group": "OH", "length_ang": 2.069, "bond_order": 0.69, "charge": -0.84, "hydrogen_bonds_accepted": 1, "angle_from_the_leaving_atom": 89}], "imaginary_modes_counted_as_real_per_cm": ["70i"]}], "ways_into_side_wells": [{"from": "intermediate 1", "to": "intermediate 3", "point": "saddle 5", "what": "Between the two ends of its descents, H32 moves from O5 to O15 and H34 moves from O15 to O13.", "unstable_mode_per_cm": "717i", "that_mode_mostly_changes": ["O15–H32", "O5–H32"], "free_energy_at_25_C_kJ_per_mol": {"ωB97M-V": -99.3, "PBE0-D3(BJ)": -78.4, "r²SCAN-D4": -104.1, "LC-ωPBE-D3(BJ)": -98.0, "ωB97M-V in C-PCM": -163.0}, "energy_without_thermal_terms_by_ωB97M-V_kJ_per_mol": -191.9, "centre": "Hf6", "centre's_charge": 1.73, "centre's_neighbours": [{"atoms": "Hf6–O5", "group": "OH(Hf), which leaves", "length_ang": 2.104, "bond_order": 0.57, "charge": -0.86, "hydrogen_bonds_accepted": 0}, {"atoms": "Hf6–O7", "group": "OH₂", "length_ang": 2.29, "bond_order": 0.33, "charge": -0.73, "hydrogen_bonds_accepted": 0, "angle_from_the_leaving_atom": 88}, {"atoms": "Hf6–O8", "group": "OH", "length_ang": 2.113, "bond_order": 0.6, "charge": -0.86, "hydrogen_bonds_accepted": 1, "angle_from_the_leaving_atom": 84}, {"atoms": "Hf6–O9", "group": "OH", "length_ang": 2.043, "bond_order": 0.78, "charge": -0.9, "hydrogen_bonds_accepted": 0, "angle_from_the_leaving_atom": 172}, {"atoms": "Hf6–F10", "group": "F", "length_ang": 2.001, "bond_order": 0.67, "charge": -0.59, "hydrogen_bonds_accepted": 0, "angle_from_the_leaving_atom": 95}, {"atoms": "Hf6–O11", "group": "OH", "length_ang": 2.104, "bond_order": 0.6, "charge": -0.86, "hydrogen_bonds_accepted": 2, "angle_from_the_leaving_atom": 86}], "other_changing_bonds": [{"atoms": "O5–H32", "length_ang": 1.153, "bond_order": 0.47}, {"atoms": "O13–H34", "length_ang": 1.034, "bond_order": 0.63}, {"atoms": "O15–H32", "length_ang": 1.288, "bond_order": 0.36}, {"atoms": "O15–H34", "length_ang": 1.521, "bond_order": 0.2}]}, {"from": "the reactants' complex", "to": "intermediate 3", "point": "saddle 6", "what": "Between the two ends of its descents, Hf6–F10 forms.", "unstable_mode_per_cm": "102i", "that_mode_mostly_changes": ["Hf6–F10"], "free_energy_at_25_C_kJ_per_mol": {"ωB97M-V": -63.4, "PBE0-D3(BJ)": -36.0, "r²SCAN-D4": -63.2, "LC-ωPBE-D3(BJ)": -53.5, "ωB97M-V in C-PCM": -134.0}, "energy_without_thermal_terms_by_ωB97M-V_kJ_per_mol": -166.8, "centre": "Hf6", "centre's_charge": 1.66, "centre's_neighbours": [{"atoms": "Hf6–O5", "group": "O(Hf), which leaves", "length_ang": 1.975, "bond_order": 0.93, "charge": -0.85, "hydrogen_bonds_accepted": 0}, {"atoms": "Hf6–O7", "group": "OH", "length_ang": 2.086, "bond_order": 0.67, "charge": -0.85, "hydrogen_bonds_accepted": 1, "angle_from_the_leaving_atom": 86}, {"atoms": "Hf6–O8", "group": "OH", "length_ang": 2.053, "bond_order": 0.74, "charge": -0.91, "hydrogen_bonds_accepted": 0, "angle_from_the_leaving_atom": 104}, {"atoms": "Hf6–O9", "group": "OH", "length_ang": 2.08, "bond_order": 0.64, "charge": -0.87, "hydrogen_bonds_accepted": 1, "angle_from_the_leaving_atom": 95}, {"atoms": "Hf6–F10", "group": "F", "length_ang": 2.813, "bond_order": 0.12, "charge": -0.7, "hydrogen_bonds_accepted": 2, "angle_from_the_leaving_atom": 140}, {"atoms": "Hf6–O11", "group": "OH₂", "length_ang": 2.321, "bond_order": 0.31, "charge": -0.74, "hydrogen_bonds_accepted": 0, "angle_from_the_leaving_atom": 81}, {"atoms": "Hf6–O15", "group": "OH₂", "length_ang": 2.43, "bond_order": 0.24, "charge": -0.76, "hydrogen_bonds_accepted": 0, "angle_from_the_leaving_atom": 163}]}], "net_reaction": {"about": "That bond's reaction with the neutral reagent, between separate molecules in the continuum with no explicit water, each at 1 mol/L but for water, which is pure. Against eight measured equilibria, ωB97M-V's net reactions are 28 kJ/mol (109%) too favourable for the four in which HF replaces a borate's OH, and 6 (47%) off on average for the rest. Against the NBS tables (Wagman et al., J. Phys. Chem. Ref. Data 11, Suppl. 2, 1982), ωB97M-V in SMD hydrates a lone HF 14 kJ/mol (43%) too weakly, and a water 4 kJ/mol (16%) too strongly, which by itself makes the side with HF too high.", "smiles": "F + [OH][Hf]([OH])([OH])[O][Hf]([OH])([OH])[OH] >> [OH][Hf]([OH])([OH])[F] + [OH][Hf]([OH])([OH])[OH]", "free_energy_at_25_C_kJ_per_mol": {"ωB97M-V": -49.7, "PBE0-D3(BJ)": -47.3, "r²SCAN-D4": -50.1, "LC-ωPBE-D3(BJ)": -52.9, "CCSD(T)": -40.8, "ωB97M-V in C-PCM": -46.7}, "energy_without_thermal_terms_by_ωB97M-V_kJ_per_mol": -29.5}, "starts_in_the_search": 10332, "series": ["M(OH)₃–OM(OH)₃, in which what changes is the element M", "Hf(OH)₃ bound to a metal through O, in which what changes is the group that leaves", "Hf(OH)₃–OHf(OH)₃ with each etchant"], "structures_ang": {"the separate cluster": ["O -1.800 1.002 2.934", "Hf -0.548 -0.175 1.911", "O -1.511 -1.560 0.855", "O 0.728 -0.978 3.224", "O 0.408 0.819 0.498", "Hf 0.603 0.547 -1.441", "O 2.437 0.015 -1.981", "O -0.698 -0.933 -1.832", "O 0.066 2.229 -2.377", "H -2.575 1.449 2.565", "H -1.360 -1.530 -0.115", "H 1.362 -1.684 3.034", "H 3.184 -0.222 -1.414", "H -0.691 -1.492 -2.621", "H 0.396 2.512 -3.241"], "the reactants' complex": ["O 0.820 3.482 -1.423", "Hf 0.466 1.623 -0.744", "O -1.567 1.602 -1.276", "O 1.007 0.477 -2.375", "O -0.079 -0.045 0.484", "Hf 0.510 -2.081 0.801", "O -0.067 -1.791 2.719", "O 1.481 -3.802 1.054", "O 1.200 -1.942 -1.395", "F -1.223 0.866 2.634", "O 2.516 -1.056 1.026", "O -1.243 -2.801 0.033", "O -0.086 2.665 1.248", "O -3.270 1.291 0.904", "O -2.367 -1.018 -1.852", "O 2.386 1.295 0.069", "H 0.776 4.381 -1.078", "H -1.904 2.263 -1.897", "H -0.558 2.058 1.904", "H -0.508 -0.952 2.948", "H 2.290 -4.319 1.111", "H 0.718 -2.543 -1.983", "H 2.556 -0.102 0.633", "H 3.304 -1.531 0.723", "H 0.394 0.439 -3.124", "H -1.303 -3.675 -0.377", "H -2.708 1.415 0.102", "H 1.139 -1.025 -1.824", "H -0.590 0.239 1.288", "H -2.612 1.115 1.614", "H -2.075 -0.102 -1.635", "H -1.957 -1.597 -1.170", "H 3.177 1.699 -0.312", "H -0.622 3.470 1.171"], "saddle 1": ["O 0.477 3.094 -2.526", "Hf -0.152 1.693 -1.215", "O -2.096 1.567 -1.807", "O 0.620 0.210 -2.745", "O -0.332 -0.143 -0.132", "Hf 0.750 -1.987 0.438", "O -1.030 -2.970 0.670", "O 1.988 -3.610 0.405", "O 1.003 -2.402 2.739", "F -0.603 -0.551 2.451", "O 0.882 -2.048 -1.639", "O 2.227 -0.564 0.904", "O -0.504 2.900 0.391", "O -3.780 0.936 0.326", "O -1.999 1.704 2.389", "O 1.998 1.548 -0.479", "H 1.030 3.017 -3.314", "H -2.495 2.210 -2.411", "H 0.728 -0.749 -2.377", "H -1.713 -2.686 1.291", "H 2.387 -3.981 -0.392", "H 0.329 -1.692 2.966", "H 1.458 -2.688 -2.077", "H 2.184 0.706 0.087", "H 0.141 0.154 -3.586", "H 3.068 -0.833 1.296", "H -3.216 1.150 -0.453", "H 0.622 -3.247 3.026", "H -0.721 0.023 0.753", "H -3.219 1.182 1.095", "H -1.458 2.187 1.717", "H -1.497 0.863 2.530", "H 2.707 1.621 -1.135", "H 0.217 3.384 0.818"], "intermediate 1": ["O -1.430 3.314 -1.846", "Hf -0.732 1.411 -2.073", "O -2.544 0.719 -2.753", "O 0.167 1.704 -3.871", "O -0.197 -0.723 -1.875", "Hf 0.449 -2.157 -0.354", "O -1.094 -1.340 0.876", "O 1.395 -3.058 1.212", "O -0.765 -3.689 -0.886", "F 1.826 -2.765 -1.714", "O 1.678 -0.378 0.223", "O 0.491 2.659 1.395", "O -1.403 1.127 0.095", "O -0.529 -0.937 3.450", "O 1.642 0.494 2.783", "O 1.146 1.774 -1.098", "H -2.023 3.598 -1.139", "H -2.740 -0.221 -2.864", "H -0.318 1.650 -4.706", "H -1.963 -1.762 0.811", "H 2.039 -2.625 1.787", "H -1.647 -3.854 -0.526", "H 1.526 0.478 -0.306", "H 1.756 -0.112 1.174", "H 0.933 2.006 1.978", "H 0.876 2.480 0.501", "H -0.766 -1.141 2.498", "H -1.312 0.175 0.430", "H -0.419 -1.188 -2.696", "H -0.330 -1.796 3.851", "H 2.380 0.423 3.407", "H 0.896 -0.048 3.158", "H 1.884 2.096 -1.634", "H -0.869 1.684 0.712"], "saddle 2": ["O -1.625 3.612 -1.503", "Hf -0.879 1.715 -1.586", "O -2.057 1.121 -3.112", "O 0.857 2.001 -2.641", "O -0.331 -0.214 -0.957", "Hf 0.341 -1.203 1.772", "O -1.242 0.143 2.109", "O -1.408 -2.044 0.447", "O 1.522 -2.465 0.596", "F -0.299 -2.839 2.804", "O 1.627 0.392 1.175", "O 2.825 0.461 -1.337", "O -2.356 1.219 0.075", "O 1.353 -0.891 3.529", "O -0.085 -4.299 -0.476", "O 0.385 2.403 0.203", "H -1.694 4.204 -0.743", "H -2.638 1.695 -3.630", "H 0.867 1.871 -3.599", "H -1.034 0.861 2.725", "H -1.207 -1.417 -0.310", "H 2.117 -2.066 -0.054", "H 2.284 0.646 1.838", "H 1.003 3.132 0.042", "H 2.172 1.008 -1.832", "H 2.436 0.393 -0.433", "H -1.157 -2.939 0.120", "H -1.942 0.785 0.913", "H 0.468 -0.567 -1.373", "H 1.154 -1.525 4.233", "H -0.094 -5.084 0.092", "H 0.624 -3.705 -0.094", "H 0.922 1.639 0.629", "H -2.905 1.957 0.379"], "the products' complex": ["O -2.121 3.058 -1.160", "Hf -1.211 1.294 -1.640", "O -2.560 0.908 -3.112", "O 0.285 2.079 -2.829", "O -0.618 -0.721 -1.686", "Hf 0.170 -1.806 2.264", "O -1.741 -1.528 1.405", "O -0.187 -3.835 2.251", "O 0.908 -1.716 0.142", "F 2.141 -2.180 2.590", "O 0.402 0.303 2.141", "O 2.658 1.696 -1.724", "O -2.393 0.541 0.118", "O -0.320 -1.600 4.240", "O 3.330 -0.640 -0.427", "O 0.382 1.543 -0.071", "H -2.891 3.214 -0.597", "H -2.529 0.092 -3.629", "H 0.180 2.082 -3.791", "H -2.256 -2.294 1.120", "H -1.039 -4.255 2.077", "H 1.812 -1.348 -0.040", "H 0.109 0.869 2.868", "H 1.305 1.598 -0.393", "H 1.841 1.883 -2.272", "H 3.174 2.515 -1.707", "H 0.294 -1.333 -0.576", "H -2.135 -0.316 0.650", "H -1.236 -1.401 -1.988", "H -0.274 -0.751 4.698", "H 3.774 -0.375 0.393", "H 3.131 0.206 -0.894", "H 0.387 1.044 0.835", "H -2.770 1.176 0.744"], "saddle 3": ["O 2.300 -3.532 0.180", "Hf 1.715 -1.634 -0.162", "O 2.790 -0.822 1.350", "O 2.980 -1.136 -1.672", "O 0.855 0.599 -0.363", "Hf 0.218 2.189 1.230", "O -0.524 0.499 2.271", "O -1.734 2.325 0.479", "O 0.954 3.501 -0.172", "F 2.067 1.746 2.026", "O -0.099 3.605 2.650", "O -2.199 -2.441 -0.260", "O -0.015 -1.760 1.246", "O -2.999 0.269 -0.526", "O -0.821 0.164 -2.058", "O 0.161 -2.123 -1.598", "H 2.586 -4.160 -0.496", "H 2.629 0.090 1.662", "H 2.733 -1.143 -2.607", "H -1.459 0.508 2.519", "H -1.933 3.078 -0.095", "H 1.076 3.329 -1.115", "H 0.444 -2.663 -2.350", "H 0.576 3.899 3.277", "H -1.446 -2.441 -0.902", "H -2.573 -1.537 -0.330", "H -3.853 0.554 -0.882", "H -0.866 -2.068 0.847", "H 1.570 1.033 -0.859", "H -2.590 1.079 -0.077", "H -1.717 0.188 -1.615", "H -0.061 0.487 -1.241", "H -0.533 -0.824 -2.056", "H -0.232 -0.857 1.701"], "intermediate 2": ["O 2.310 -3.702 0.257", "Hf 1.741 -1.831 -0.166", "O 2.785 -0.889 1.281", "O 2.995 -1.341 -1.687", "O 0.904 0.639 -0.438", "Hf 0.252 2.274 1.352", "O -0.508 0.541 2.283", "O -1.613 2.344 0.406", "O 1.047 3.588 0.014", "F 2.098 1.654 2.007", "O -0.069 3.566 2.860", "O -2.198 -2.381 -0.208", "O 0.009 -1.747 1.256", "O -3.006 0.289 -0.455", "O -0.903 0.133 -2.277", "O 0.160 -2.210 -1.543", "H 2.432 -4.417 -0.384", "H 2.620 0.019 1.602", "H 2.755 -1.391 -2.622", "H -1.462 0.497 2.442", "H -1.768 3.055 -0.233", "H 1.067 3.596 -0.951", "H 0.390 -2.749 -2.314", "H -0.085 4.530 2.781", "H -1.449 -2.410 -0.855", "H -2.555 -1.468 -0.289", "H -3.903 0.585 -0.669", "H -0.860 -2.030 0.874", "H 1.655 1.056 -0.891", "H -2.526 1.089 -0.071", "H -1.749 0.177 -1.779", "H 0.185 0.571 -1.145", "H -0.581 -0.799 -2.135", "H -0.169 -0.837 1.696"], "saddle 4": ["O 2.433 -3.552 0.166", "Hf 1.754 -1.702 -0.261", "O 2.790 -0.741 1.190", "O 3.009 -1.364 -1.828", "O 0.841 0.411 -0.630", "Hf 0.187 2.281 1.408", "O -0.678 0.581 2.236", "O -1.521 2.466 0.267", "O -0.055 3.815 2.663", "F 1.891 1.616 2.330", "O 1.370 2.945 -0.163", "O -2.189 -2.379 -0.110", "O 0.081 -1.723 1.284", "O -2.956 0.331 -0.443", "O -1.054 -0.043 -2.450", "O 0.118 -2.292 -1.499", "H 2.251 -4.349 -0.349", "H 2.534 0.075 1.658", "H 2.982 -0.556 -2.359", "H -1.639 0.502 2.143", "H -1.570 3.119 -0.445", "H -0.847 4.370 2.669", "H 0.349 -2.888 -2.226", "H 2.232 3.339 0.033", "H -1.449 -2.443 -0.767", "H -2.518 -1.460 -0.204", "H -3.871 0.607 -0.599", "H -0.783 -2.051 0.930", "H 1.360 1.241 -0.760", "H -2.467 1.149 -0.137", "H -1.843 0.064 -1.874", "H 0.126 0.411 -1.328", "H -0.718 -0.954 -2.240", "H -0.152 -0.826 1.695"], "intermediate 3": ["O 1.972 1.470 -0.246", "Hf 0.938 0.711 1.703", "O -0.088 2.756 1.512", "O 2.425 1.805 2.613", "O -0.544 0.148 0.447", "Hf -1.402 0.669 -1.312", "O -1.702 -1.461 -2.137", "O -3.361 0.436 -0.730", "O 0.566 0.372 -2.118", "F -1.903 1.285 -3.213", "O -1.286 2.657 -0.749", "O 1.936 -1.818 -1.138", "O 0.007 0.282 3.462", "O -0.314 -3.332 -0.928", "O -1.391 -2.249 1.376", "O 2.017 -1.032 1.479", "H 1.517 1.080 -1.066", "H 0.480 3.535 1.608", "H 2.869 2.619 2.347", "H -0.896 -2.395 2.195", "H -3.914 -0.348 -0.830", "H 0.715 0.567 -3.054", "H 2.915 1.262 -0.320", "H -1.596 3.402 -1.280", "H 2.030 -1.545 -0.188", "H 1.473 -1.051 -1.559", "H 0.566 -2.873 -0.991", "H -0.792 -0.263 3.476", "H -0.577 2.846 0.622", "H -0.648 -3.095 -0.030", "H 2.890 -1.113 1.889", "H -1.105 -1.344 1.065", "H -2.619 -1.770 -2.189", "H -1.176 -2.215 -1.717"], "saddle 5": ["O 1.647 -1.577 1.763", "Hf -0.539 -1.551 1.073", "O -2.457 -1.410 0.391", "O -0.795 -3.057 2.410", "O 0.036 0.324 0.339", "Hf 1.448 1.033 -1.051", "O 1.257 -0.972 -2.142", "O 2.841 -0.002 0.154", "O 2.823 1.467 -2.498", "F 1.691 2.803 -0.150", "O -0.202 1.626 -2.214", "O -2.022 3.072 -0.695", "O -1.004 -0.221 2.859", "O -2.280 -0.242 -2.194", "O -1.110 2.004 1.677", "O 0.076 -2.630 -0.559", "H 2.210 -0.951 1.169", "H -3.141 -0.916 0.863", "H -0.383 -3.197 3.272", "H -0.468 2.633 2.037", "H 3.712 -0.257 -0.180", "H 3.182 0.913 -3.203", "H 1.837 -1.349 2.685", "H -0.056 1.963 -3.109", "H -1.399 2.597 -1.295", "H -1.760 2.744 0.200", "H -1.539 0.409 -2.177", "H -1.737 -0.466 3.443", "H 0.491 -3.501 -0.493", "H -2.317 -0.621 -1.288", "H 0.802 -1.684 -1.579", "H -0.468 1.183 0.921", "H 0.760 -0.923 -2.973", "H -1.136 0.756 2.546"], "saddle 6": ["O -0.337 3.824 -1.898", "Hf -0.119 1.778 -1.816", "O -2.410 1.757 -1.846", "O -0.009 1.589 -3.839", "O -0.353 -0.156 -1.312", "Hf 0.136 -1.436 0.111", "O -1.891 -1.923 0.162", "O 0.736 -3.118 -0.902", "O 0.149 -0.026 1.640", "F 2.350 -2.124 1.705", "O 2.257 -0.674 -0.443", "O 2.418 -0.193 3.421", "O -0.490 2.143 0.440", "O -3.616 0.008 -0.299", "O 0.030 -2.937 2.019", "O 1.907 1.740 -1.394", "H -0.762 4.438 -1.287", "H -2.890 1.087 -1.264", "H 0.100 0.728 -4.266", "H -2.182 -2.548 0.840", "H 1.634 -3.474 -0.887", "H 0.835 0.039 2.329", "H 2.397 2.533 -1.138", "H 2.792 -0.835 0.355", "H 2.466 -0.992 2.825", "H 2.194 -0.541 4.296", "H -4.390 -0.388 -0.727", "H -0.213 1.333 1.003", "H -2.860 2.607 -1.729", "H -2.985 -0.758 -0.121", "H 1.021 -2.841 2.131", "H -0.125 -3.858 1.761", "H 2.269 0.298 -0.697", "H -0.058 2.920 0.824"]}, "run_times": ["search by a learned potential (OrbMol-v2) plus a model of solvation (34 atoms): 735 s on 32 vCPUs (AMD EPYC).", "convergence of saddles, with the descents to their ends, by B3LYP-D4 in C-PCM water, in PySCF, 10 runs (34 atoms): 850 to 2,031 s each on 16 vCPUs (AMD EPYC, Intel Xeon).", "relaxation of the lowest candidates by B3LYP-D4 in C-PCM water, in PySCF, 9 runs (34 atoms): 184 to 1,332 s each on 16 vCPUs (AMD EPYC, Intel Xeon).", "search by a learned potential (OrbMol-v2) plus a model of solvation, 5 runs (15 to 34 atoms): 150 to 2,416 s each on 16 vCPUs (AMD EPYC, Intel Xeon).", "vibrations by B3LYP-D4 in C-PCM water, in PySCF, 13 runs (34 atoms): 1,624 to 4,594 s each on 32 vCPUs (AMD EPYC, Intel Xeon).", "def2-TZVPD single points in PySCF, in four functionals in SMD water, and in ωB97M-V also in C-PCM and a vacuum, 17 runs (34 atoms): 1,460 to 2,223 s each on 8 vCPUs (AMD EPYC, Intel Xeon).", "relaxation of the lowest candidates by B3LYP-D4 in C-PCM water, in PySCF (15 atoms): 427 s on 8 vCPUs (AMD EPYC).", "vibrations by B3LYP-D4 in C-PCM water, in PySCF, 2 runs (15 to 19 atoms): 311 to 385 s each on 16 vCPUs (AMD EPYC).", "relaxation of the lowest candidates by B3LYP-D4 in C-PCM water, in PySCF, 4 runs (2 to 19 atoms): 12 to 289 s each on 4 vCPUs (AMD EPYC).", "search by a learned potential (OrbMol-v2) plus a model of solvation, 3 runs (2 to 9 atoms): 11 to 290 s each on 4 vCPUs (AMD EPYC).", "vibrations by B3LYP-D4 in C-PCM water, in PySCF, 3 runs (2 to 9 atoms): 7 to 174 s each on 4 vCPUs (AMD EPYC).", "def2-TZVPD single points in PySCF, in four functionals in SMD water, and in ωB97M-V also in C-PCM and a vacuum, 5 runs (2 to 19 atoms): 11 to 422 s each on 4 vCPUs (AMD EPYC)."]}